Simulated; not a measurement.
{"formula": "Ba5Gd8Zn4O21", "space_group": "I4/m", "property": "relaxed structure and formation energy", "method": {"name": "r²SCAN", "program": "dft", "known_error": "On oxides and halides in our tests, it missed measured formation enthalpies by 0.07 eV per atom and volumes by 1% on average. Its competing phases and elements may have used any of our builds. Put on one zero, their energies agreed within 0.13 meV per atom in nine of ten, but about one magnetic run in fifty ended in another state."}, "notes": ["A learned potential took the relaxation's first steps, and DFT finished it. No distortion of lower symmetry was looked for, except any that an order of spins or orbitals brings, so the crystal may be unstable against one.", "The hull is built from a list of measured and predicted phases of these elements, in the same method. Most of those were relaxed by a learned potential and then loosely by DFT, which in a few left the potential's cell as it was.", "A label such as Ba1 counts that element's sites, in the structure's order.", "The formation energy is relative to bcc Ba, ferromagnetic hcp Gd, hcp Zn and O₂ molecules.", "Our list of phases has no other structure of this formula, so none was compared.", "The gap in r²SCAN is typically 20 to 30% too narrow, by our tests.", "r²SCAN can choose the wrong magnetic order, or give one to a crystal that really has none."], "caution": "Some of these results are doubtful; see the notes after them.", "structure": {"cell": {"a": 13.901, "c": 5.763}, "sites": [["Ba", "2a", 0, 0, 0], ["Ba", "8h", 0.1383, 0.4663, 0], ["Gd", "8h", 0.167, 0.7525, 0], ["Gd", "8h", 0.3566, 0.5886, 0], ["Zn", "8h", 0.041, 0.2525, 0], ["O", "2b", 0, 0, 0.5], ["O", "8h", 0.0342, 0.6268, 0], ["O", "16i", 0.0465, 0.8214, 0.2474], ["O", "16i", 0.1467, 0.2599, 0.2446]], "relaxed_in": "r²SCAN", "before_relaxation": {"source": "a measured one from the Crystallography Open Database", "space_group": "I4/m", "cell": {"a": 13.919, "c": 5.768}, "sites": [["Ba", "2a", 0, 0, 0], ["Ba", "8h", 0.1379, 0.4658, 0], ["Gd", "8h", 0.1668, 0.7522, 0], ["Gd", "8h", 0.3561, 0.5882, 0], ["Zn", "8h", 0.0412, 0.252, 0], ["O", "2b", 0, 0, 0.5], ["O", "8h", 0.0316, 0.6246, 0], ["O", "16i", 0.0467, 0.8225, 0.2534], ["O", "16i", 0.1449, 0.2547, 0.2472]]}}, "values": {"formation_energy_eV_per_atom": -3.079, "energy_above_hull_meV_per_atom": 0, "cohesive_energy_eV_per_atom": 5.92, "band_gap_eV": 3.63, "gap_is_direct": false, "least_direct_gap_eV": 3.65, "density_g_per_cm3": 7.58, "volume_Å3_per_atom": 14.65, "magnetic_order": "antiferromagnetic", "kind_of_order_is_decided_in_this_method": false, "net_moment_μB_per_formula_unit": 0.0, "dimensions_of_bonding": 3, "is_polar": false, "nearest_neighbours_Å": {"Zn–O": 1.98, "Gd–O": 2.32, "Ba–O": 2.66}, "neighbours": {"Ba1": "10 O (2 at 2.88 and 8 at 2.94 Å)", "Ba2": "10 O at 2.66 to 3.23 Å", "Gd1 and Gd2": "7 O at 2.32 to 2.54 Å", "Zn": "5 O (1 at 1.98, 2 at 2.04 and 2 at 2.14 Å) [ZnO₅ square pyramid]", "O1": "4 Gd at 2.34 Å and 2 Ba at 2.88 Å", "O2": "1 Zn at 1.98 Å, 1 Gd at 2.54 Å and 4 Ba (1 at 2.66, 1 at 2.72 and 2 at 2.89 Å)", "O3 and O4": "1 Zn at 2.04 to 2.14 Å, 3 Gd at 2.32 to 2.43 Å and 2 Ba at 2.94 to 3.23 Å"}, "shortest_distances_of_other_pairs_Å": {"Gd–Zn": 2.89, "Ba–Zn": 3.27, "Gd–Gd": 3.31, "Ba–Gd": 3.48, "Ba–Ba": 3.96}, "lowest_mixture_of_other_formulas": [{"formula": "BaGd2ZnO5", "space_group": "Pnma", "share_of_atoms": 0.829, "formation_energy_eV_per_atom": -3.087, "structure_is_from": "the Materials Project"}, {"formula": "BaGd2O4", "space_group": "Pnma", "share_of_atoms": 0.092, "formation_energy_eV_per_atom": -3.479, "structure_is_from": "the Materials Project"}, {"formula": "Ba2ZnO3", "space_group": "C2/c", "share_of_atoms": 0.079, "formation_energy_eV_per_atom": -2.456, "structure_is_from": "the Materials Project"}], "energy_above_that_mixture_meV_per_atom": -6}, "measured": ["Measured at an unlisted temperature: a = 13.919 Å and c = 5.768 Å (Wong-Ng et al., Powder Diffraction 16, 131, 2001; COD 1526949). The relaxed volume is 0.3% smaller. In the measured cell, the relaxed fractional coordinates put every atom within 0.08 Å of its measured place.", "Measured: volume 14.70 Å³/atom (diffraction)."], "notes_on_the_results": {"notes": ["Through its 10 O, Ba1 shares faces with 8 Gd, edges with 4 Gd and 4 Zn, and corners with 10 Ba. Through its 10 O, Ba2 shares faces with 4 Ba, 4 Gd and 3 Zn, edges with 1 Ba and 2 Gd, and corners with 4 Ba, 5 Gd and 1 Zn. Through its 7 O, Gd1 shares faces with 3 Ba and 1 Zn, edges with 2 Ba, 5 Gd and 1 Zn, and corners with 3 Ba, 2 Gd and 2 Zn. Through its 7 O, Gd2 shares faces with 3 Ba and 2 Gd, edges with 1 Ba, 3 Gd and 2 Zn, and corners with 2 Ba, 3 Gd and 2 Zn. Through its 5 O, Zn shares faces with 3 Ba and 1 Gd, edges with 1 Ba and 3 Gd, and corners with 1 Ba and 4 Gd.", "The relaxed crystal is itself among the listed phases, one from the Materials Project, and the Materials Project or the COD lists a sample in its space group.", "The magnetic order is undecided, since the lowest states are too close to rank with confidence.", "The band gap is indirect, from the zone-boundary point k = (1, 0, 0) to the zone-boundary point k = (0.5, 0.5, 0). The least direct gap lies at the zone-boundary point k = (0.5, 0.5, 0). Here k is in the reciprocal axes of the conventional cell."]}, "run_times": {"relaxation_and_ground_state": ["The learned potential PET-OMat, first guess at the structure, which DFT may not use (38 atoms): 8 s on 4 vCPUs (AMD EPYC).", "r²SCAN single point, 52 runs (spin-polarised): from 12 s (38 atoms, 24 k-points, light settings) to 65 s (38 atoms, 81 k-points) on 16 vCPUs (AMD EPYC), summing to 21 min.", "r²SCAN relaxation (38 atoms, 24 k-points, spin-polarised, 5 steps): 31 s on 16 vCPUs (AMD EPYC).", "r²SCAN single point with band energies, 2 runs (38 atoms, 81 k-points, spin-polarised): 79 s (bands at 15 k-points) and 2.1 min (bands at 66 k-points) on 16 vCPUs (AMD EPYC).", "Together these used 6.6 vCPU-hours."]}}